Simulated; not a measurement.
{"formula": "SrZnO2", "space_group": "Pnma", "property": "point defect", "of": {"defect": "interstitial H"}, "method": {"name": "HSE06 supercell at one k-point, with the atoms relaxed from where r²SCAN left them after a search in PBEsol, and corrected for its size, with r²SCAN's changes of energy in a larger supercell of 192 atoms", "program": "VASP 6.6.1, with our DFT code for the band gap and the permittivities, and pydefect 0.10.1 for the correction", "known_error": "Hydrogen's levels were 0.09 eV from measured ones on average in eight semiconductors, though in wide gaps it came out deep where a shallow state is also seen; those tests had no larger supercell and no relaxation in the hybrid."}, "notes": ["Charges from +1 to −1 were calculated, in a supercell of 96 atoms whose images lie 11.6 Å apart. There, at one mean-value k-point, away from Γ, VASP relaxed 22 defect structures with PBEsol, and then, with r²SCAN, the best at each charge that the defect held. A relaxation stops, often at its first step in the second functional, once it is predicted to gain under 4 meV more in the first or 8 meV in the second, and that gain is counted. One that runs out of steps may have up to 50 meV left. The size correction (after Kumagai and Oba) uses a static permittivity of 12.0 to 15.2 by axis.", "Only its likeliest places were calculated, so a lower one may have been missed. Only the nearest neighbours are listed, so longer bonds may be left out.", "The remaining notes are on the crystal's structure and ground state.", "The gap in r²SCAN is typically 20 to 30% too narrow, by our tests."], "caution": "Some of these results are doubtful; see the notes after them.", "values": {"host_band_gap_eV": 3.85, "stable_charges": [1, -1], "transition_levels": [{"charges": "+1/-1", "above_valence_band_eV": 3.47, "below_conduction_band_eV": 0.38}]}, "structure": {"cell": {"a": 5.818, "b": 3.337, "c": 11.331}, "sites": [["Sr", "4c", 0.1924, 0.25, 0.131], ["Zn", "4c", 0.2934, 0.25, 0.8688], ["O", "4c", 0.0489, 0.25, 0.7418], ["O", "4c", 0.2619, 0.25, 0.4585]], "relaxed_in": "r²SCAN", "starting_structure": "a measured one from the Crystallography Open Database"}, "ground_state": {"method": "r²SCAN", "program": "our DFT code", "energy_above_hull_meV_per_atom": 0, "magnetic_order": "none"}, "notes_on_the_results": {"notes": ["VASP then relaxed the perfect cell and four of the defect's structures in HSE06, on the same lattice. The perfect cell's atoms moved by up to 0.02 Å, which gained 0.03 eV, and the defect's structures were given the same moves beforehand. The valence-band top is the perfect cell's highest level, moved by r²SCAN's step from its k-point to the true top, and the gap of 3.8 eV is HSE06's by our DFT code.", "With r²SCAN, VASP also relaxed the states that are stable or nearly so in a larger supercell, of 192 atoms whose images lie 15.1 Å apart, and corrected them likewise. That changed their energies by −0.01 eV at +1, −0.02 eV at 0 and 0.00 eV at −1. HSE06 wasn't run in that cell, and its energies at those charges are given the same changes.", "As the Fermi level rises through the gap, the defect's charge goes from +1 to −1. (+1/−1) lies 3.47 eV above the valence-band top and 0.38 eV below the conduction-band bottom. It takes more than one electron at once (negative U), and there the charge 0 lies 0.35 eV higher by a hydrogen-like estimate.", "Counting from the valence-band top, the study from r²SCAN's energies, in the same gap, has (+1/−1) at 3.34 eV.", "At a charge of +1, it has 1 O at 0.97 Å. At a charge of −1, it has 2 Zn at 1.69 to 2.19 Å and 2 Sr at 2.47 to 2.55 Å.", "The defect's own relaxation in HSE06 gained 0.01 eV at +1, 0.03 eV at 0 and 0.03 eV at −1.", "From H₂ gas at 1000 K and 1 bar, whatever else that would form, H⁺ costs −1.53 eV with the Fermi level at the valence-band top.", "HSE06 often makes so wide a gap too narrow, by a few tenths of an eV or, in the widest, by over 2 eV, so levels may lie further from one edge or both than is given, and one just inside the true gap may be missed.", "The remaining notes are on the crystal's structure and ground state.", "Learned potentials relaxed some other structures of this formula and put them higher, and DFT didn't calculate them, so one may still be lower."]}, "run_times": {"this_property": ["Our DFT code, r²SCAN single point (16 atoms, 40 k-points): 11 s on 4 vCPUs (Intel Xeon 6975P-C).", "Our DFT code, HSE06 single point with band energies (16 atoms, 40 k-points, bands at 3 k-points): 47 s on 16 vCPUs (AMD EPYC 9R45).", "Our DFT code, r²SCAN single point with band energies (16 atoms, 135 k-points, bands at 4 k-points): 17 s on 4 vCPUs (Intel Xeon 6975P-C).", "Our DFT code, r²SCAN DFPT Γ-point phonons, permittivity and Born charges with their ground state (16 atoms, 64 k-points, further k-points of its own for the field's response): 5 s on one H100 GPU.", "pydefect, finite-size charge corrections, 34 runs: 2 to 3 s each on 4 vCPUs, summing to 77 s.", "Its runs, timed or not, include those on the perfect crystal, and the semilocal search for the defect's structures."]}}